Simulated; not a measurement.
{"property": "hyperfine couplings of a paramagnetic defect, as ESR and ENDOR would see them", "host": "wurtzite AlN", "formula": "AlN", "defect": "Be on a site of Al next to Ge on a site of Al", "symbol": "Be_Al–Ge_Al", "charge": -1, "spin_S": "1/2", "method": "Every coupling is calculated by DFT, and not measured, in the plane-wave PAW program VASP 6.6.1 (a patched build), with the tensors as in Szász, Hornos, Marsman and Gali (Phys. Rev. B 88, 075202). Each is under its method's name: the screened hybrid HSE06; DD-PBE0, an unscreened hybrid with a share of 1/ε∞ = 0.236 of exact exchange (with ε∞ from r²SCAN in our DFT code); the meta-GGA r²SCAN; or the GGA PBEsol. With less exact exchange a trapped carrier tends to spread further. The cell has 160 sites, on r²SCAN's lattice from our DFT code, with the Γ point alone, a cutoff of 400 eV and the PAW files Al_GW, Be_sv, Ge_d_GW and N. The starting structure and the spin came from an earlier search over sites, shapes and spins, in r²SCAN and HSE06 in our DFT code. HSE06 relaxed it at that spin, aiming at forces under 0.05 eV/Å. Each method was then made self-consistent at that one structure and spin, from HSE06's orbitals. To show the one k-point's error, which is probably smaller in the hybrids, PBEsol was also run on a 2×2×2 Monkhorst–Pack mesh. The contact term includes VASP's perturbative term for the core's polarisation at N, which VASP finds with a GGA's potential in every method. It leaves out the frozen core's polarisation at Al and Ge. The calculation is scalar-relativistic, with no spin–orbit coupling, and so has no g shift and no orbital term. It has no vibrations either. Nuclear spins, moments and abundances are from EasySpin's table, after Stone (IAEA INDC(NDS)-0658 and 0650).", "lab_check": "For nuclei other than transition-metal guests' own, the method passed its check against 73 measured couplings of 45 centres: HSE06's median error in a coupling's size was 7%, with 65 within 30%. DD-PBE0's was 7%, r²SCAN's 10% and PBEsol's 19%. HSE06's median error in 16 measured quadrupole couplings' sizes was 8%, and 58 of 71 centres had the point group of their source's model. Signs weren't checked, and many of the measured values were read from abstracts or from others' tables. Another 8 measured centres have no finished calculation.", "known_error": "In tests in HSE06 on a few centres, the largest coupling of the atom with the most spin changed by up to 7% in a cell twice as large (5 centres, in SiC, AlN, Si₃N₄ and HfO₂), by up to 3% with a higher cutoff and finer grids (9 centres), and by under 1% when relaxed further (10). In the first two of those tests, weaker couplings changed by up to 11% and 6%. All of those were at the Γ point. For five more centres in smaller cells of InGaZnO₄, In₂O₃ and ZnO, three of them at a mean-value point, the higher cutoff and finer grids changed none by over 4%. In narrower gaps the spin reaches further, and the errors are larger: for Se⁺ in Si, in PBEsol, 512 sites on a mesh changed the nearest Si's coupling by about 20%, and a weaker one by over a factor of two. Each PAW file was tested on a few small radicals or free ions, against all-electron X2C in PySCF in the same functional, with the coupling's operator by our own code. Each isotope below has VASP's error in a for the worst test with s-like spin, and for the worst with pure p or d spin, whose a comes from polarisation alone, where there was such a test. Those errors are percentages of the all-electron HSE06 value, and a positive one lies on the side away from zero. With p or d spin, much of r²SCAN's and PBEsol's difference from HSE06 in a is this error in the core's treatment, so b and the atoms' spins compare the functionals more fairly. The field gradients weren't tested in that way. Quadrupole couplings of B, Zn, Ga, Ge and In may be somewhat off. Searching 61 defects again, with three times the random moves, found a lower state at 7 of their 183 stable charges (4%).", "definitions": "Couplings are for H = S·A·I, with the state's whole spin S, and include the sign of the isotope's magnetic moment. The isotropic part a is the contact term. The axial part b is half of the dipolar principal value of largest size, so an axial tensor has a + 2b along its axis and a − b across it. At g = 2, 28.0 MHz splits a line by 1 mT. Vzz is the electric field gradient's principal value of largest size, and η is |Vxx − Vyy|/|Vzz|. In the methods other than HSE06, b and Vzz are from the principal values whose axes lie nearest to HSE06's. An atom's spin is the net spin, in electrons, of all the space that is nearer to it than to any other atom, so a vacancy's is shared among its neighbours. The parts by angular momentum are those within its PAW sphere, which misses much of a diffuse orbital and can take in some of a neighbour's. Places are in Å from the defect's middle. They and the axes are in the Cartesian frame of the primitive cell below. A small v is a vacancy.", "notes": ["In the search this charge was never the lowest, at any Fermi level in the gap, so it would be seen only out of equilibrium, as after light or irradiation.", "The quadrupole coupling of Al may be somewhat too small, through its PAW file.", "The quadrupole coupling of Be may be somewhat too large, through its PAW file.", "In r²SCAN the a of Be is a little rough. "], "structure_in_HSE06": {"in_words": "One Ge lies on a 4-fold site of Al, with 4 N at 1.95 to 2.00 Å. One Be lies on a 4-fold site of Al, with 4 N at 1.79 to 1.84 Å. Those two atoms are 3.15 Å apart.", "atoms_as_element_x_y_z_spin": ["Ge 0.00 -0.99 -1.23 0.27", "Be 0.00 0.99 1.22 0.01", "N 0.00 -0.72 0.71 0.14", "N 0.00 0.97 3.04 0.01", "N 1.51 1.82 0.59 0.00", "N -1.51 1.82 0.60 0.00", "N 0.00 0.85 -1.91 0.00", "N -1.68 -1.74 -2.01 0.14", "N 1.68 -1.74 -2.02 0.14"]}, "spin_on_all_atoms_by_element": {"HSE06": {"Al": 0.18, "Be": 0.01, "Ge": 0.27, "N": 0.54}, "DD-PBE0": {"Al": 0.18, "Be": 0.01, "Ge": 0.27, "N": 0.54}, "r²SCAN": {"Al": 0.17, "Be": 0.01, "Ge": 0.26, "N": 0.55}, "PBEsol": {"Al": 0.22, "Be": 0.01, "Ge": 0.22, "N": 0.54}, "PBEsol on the mesh": {"Al": 0.18, "Be": 0.01, "Ge": 0.25, "N": 0.55}}, "isotopes": {"⁷³Ge": {"I": "9/2", "γ/2π_MHz/T": -1.49, "Q_barn": -0.19, "natural_abundance_percent": 7.73, "tests_on_radicals": {"with s-like spin": {"all_electron_a_in_HSE06_MHz": -209, "VASP's_error_percent": {"HSE06": -3, "r²SCAN": -4, "PBEsol": 0}}, "with pure p spin": {"all_electron_a_in_HSE06_MHz": -60.2, "VASP's_error_percent": {"HSE06": -12, "r²SCAN": -18, "PBEsol": 1}}, "VASP's_error_in_b_in_HSE06_percent": -1}}, "⁹Be": {"I": "3/2", "γ/2π_MHz/T": -5.983, "Q_barn": 0.0529, "natural_abundance_percent": 100.0, "tests_on_radicals": {"with s-like spin": {"all_electron_a_in_HSE06_MHz": -180, "VASP's_error_percent": {"HSE06": 0, "r²SCAN": -8, "PBEsol": 1}}, "VASP's_error_in_b_in_HSE06_percent": -4}}, "¹⁴N": {"I": "1", "γ/2π_MHz/T": 3.078, "Q_barn": 0.02044, "natural_abundance_percent": 99.632, "tests_on_radicals": {"with s-like spin": {"all_electron_a_in_HSE06_MHz": 127, "VASP's_error_percent": {"HSE06": 2, "r²SCAN": 13, "PBEsol": 5}}, "with pure p spin": {"all_electron_a_in_HSE06_MHz": 26.2, "VASP's_error_percent": {"HSE06": 6, "r²SCAN": 67, "PBEsol": 22}}, "VASP's_error_in_b_in_HSE06_percent": 3}}, "²⁷Al": {"I": "5/2", "γ/2π_MHz/T": 11.103, "Q_barn": 0.1466, "natural_abundance_percent": 100.0, "tests_on_radicals": {"with s-like spin": {"all_electron_a_in_HSE06_MHz": 640, "VASP's_error_percent": {"HSE06": -1, "r²SCAN": -5, "PBEsol": 0}}, "with pure p spin": {"all_electron_a_in_HSE06_MHz": -118, "VASP's_error_percent": {"HSE06": 4, "r²SCAN": 11, "PBEsol": -4}}, "VASP's_error_in_b_in_HSE06_percent": 0}}}, "about_the_shells": "No symmetry was imposed on the runs. The approximate point group has those of the crystal's operations that keep the nearby atoms within 0.07 Å (0.2 Å in a flexible network, if its bonds match), and the main spins and their couplings within 15%, in HSE06 or on a mesh if one was run. Spins and tensors are averaged over it, since the supercell and its k-point often have less symmetry than the defect. Where they split like nuclei by more than that, the group found is too low. A shell is the nuclei of one element that lie about as far from the defect's middle and whose principal values match within about 5% of the largest, by symmetry or by chance. Its values are their mean, and its place, neighbours and axis are those of one of them. Only the defect's own atoms, those with the most spin and the most strongly coupled are given, and none that lies nearly as close to the defect's image in the next cell. The values are for one frozen structure, whose spin can be gathered on fewer atoms than ESR finds. A real centre that hops or tunnels between like distortions shows their average, and one on another of the host's sites may differ.", "approximate_point_group": "Cs", "shells": [{"nucleus": "⁷³Ge", "count": 1, "role": "the defect's own and the one with the most spin in HSE06", "place_Å": "0.00 -0.99 -1.22", "neighbours": "4 N at 1.95 to 2.00 Å", "spin_on_each_atom": {"HSE06": 0.269, "DD-PBE0": 0.267, "r²SCAN": 0.263, "PBEsol": 0.224, "PBEsol on the mesh": 0.254}, "spin_in_its_sphere_in_HSE06": {"s": 0.13, "p": 0.04, "d": 0.013}, "isotropic_a_MHz": {"HSE06": -495, "DD-PBE0": -496, "r²SCAN": -492, "PBEsol": -461, "PBEsol on the mesh": -510}, "axial_b_MHz": {"HSE06": -8.77, "DD-PBE0": -8.66, "r²SCAN": -8.54, "PBEsol": -5.36, "PBEsol on the mesh": -6.36}, "principal_values_in_HSE06_MHz": [-513, -487, -486], "axis_of_b_in_HSE06": "0.00 0.98 -0.20", "quadrupole_coupling_eQVzz/h_MHz": {"HSE06": -18.7, "DD-PBE0": -18.5, "r²SCAN": -17.1, "PBEsol": -12.7, "PBEsol on the mesh": -15.0}, "η_in_HSE06": 0.93}, {"nucleus": "⁹Be", "count": 1, "role": "the defect's own", "place_Å": "0.00 0.99 1.22", "from_the_nearest_atom_with_the_most_spin_Å": 3.15, "neighbours": "4 N at 1.79 to 1.84 Å", "spin_on_each_atom": {"HSE06": 0.013, "DD-PBE0": 0.013, "r²SCAN": 0.013, "PBEsol": 0.012, "PBEsol on the mesh": 0.014}, "spin_in_its_sphere_in_HSE06": {"s": 0.002, "p": 0.005}, "isotropic_a_MHz": {"HSE06": -2.79, "DD-PBE0": -2.79, "r²SCAN": -2.74, "PBEsol": -2.6, "PBEsol on the mesh": -2.22}, "axial_b_MHz": {"HSE06": -0.47, "DD-PBE0": -0.47, "r²SCAN": -0.47, "PBEsol": -0.39, "PBEsol on the mesh": -0.46}, "principal_values_in_HSE06_MHz": [-3.74, -2.36, -2.28], "axis_of_b_in_HSE06": "0.00 0.99 0.13", "quadrupole_coupling_eQVzz/h_MHz": {"HSE06": 0.05, "DD-PBE0": 0.05, "r²SCAN": 0.05, "PBEsol": 0.03, "PBEsol on the mesh": 0.06}}, {"nucleus": "¹⁴N", "count": 2, "place_Å": "-1.68 -1.74 -2.01", "from_the_nearest_atom_with_the_most_spin_Å": 2.0, "neighbours": "3 Al at 1.86 to 1.89 Å and 1 Ge at 2.00 Å", "spin_on_each_atom": {"HSE06": 0.143, "DD-PBE0": 0.144, "r²SCAN": 0.145, "PBEsol": 0.127, "PBEsol on the mesh": 0.14}, "spin_in_its_sphere_in_HSE06": {"s": 0.025, "p": 0.081}, "isotropic_a_MHz": {"HSE06": 79.4, "DD-PBE0": 79.5, "r²SCAN": 81.8, "PBEsol": 73.1, "PBEsol on the mesh": 71.6}, "core's_part_of_a_in_HSE06_MHz": -4.76, "axial_b_MHz": {"HSE06": 6.06, "DD-PBE0": 6.08, "r²SCAN": 6.18, "PBEsol": 5.1, "PBEsol on the mesh": 5.86}, "principal_values_in_HSE06_MHz": [91.6, 73.5, 73.3], "axis_of_b_in_HSE06": "0.87 0.09 0.49", "quadrupole_coupling_eQVzz/h_MHz": {"HSE06": 1.4, "DD-PBE0": 1.4, "r²SCAN": 1.42, "PBEsol": 1.48, "PBEsol on the mesh": 1.33}, "η_in_HSE06": 0.16}, {"nucleus": "¹⁴N", "count": 1, "place_Å": "0.00 -0.72 0.71", "from_the_nearest_atom_with_the_most_spin_Å": 1.95, "neighbours": "1 Be at 1.79 Å, 2 Al at 1.89 Å and 1 Ge at 1.95 Å", "spin_on_each_atom": {"HSE06": 0.136, "DD-PBE0": 0.137, "r²SCAN": 0.139, "PBEsol": 0.122, "PBEsol on the mesh": 0.134}, "spin_in_its_sphere_in_HSE06": {"s": 0.019, "p": 0.086}, "isotropic_a_MHz": {"HSE06": 57.5, "DD-PBE0": 57.4, "r²SCAN": 60.6, "PBEsol": 54.1, "PBEsol on the mesh": 56.7}, "core's_part_of_a_in_HSE06_MHz": -5.79, "axial_b_MHz": {"HSE06": 6.66, "DD-PBE0": 6.68, "r²SCAN": 6.82, "PBEsol": 5.7, "PBEsol on the mesh": 6.33}, "principal_values_in_HSE06_MHz": [70.8, 50.9, 50.7], "axis_of_b_in_HSE06": "0.00 0.41 0.91", "quadrupole_coupling_eQVzz/h_MHz": {"HSE06": 1.68, "DD-PBE0": 1.68, "r²SCAN": 1.7, "PBEsol": 1.76, "PBEsol on the mesh": 1.56}, "η_in_HSE06": 0.2}, {"nucleus": "²⁷Al", "count": 2, "caution": "Some of these results are doubtful; see the notes after them.", "place_Å": "-3.10 -4.42 1.14", "from_the_nearest_atom_with_the_most_spin_Å": 5.19, "neighbours": "4 N at 1.89 to 1.90 Å", "spin_on_each_atom": {"HSE06": 0.005, "DD-PBE0": 0.005, "r²SCAN": 0.005, "PBEsol": 0.005, "PBEsol on the mesh": 0.004}, "spin_in_its_sphere_in_HSE06": {"s": 0.002, "p": 0.001}, "isotropic_a_MHz": {"HSE06": 20.2, "DD-PBE0": 20.4, "r²SCAN": 20.7, "PBEsol": 24.7, "PBEsol on the mesh": 14.1}, "axial_b_MHz": {"HSE06": 0.5, "DD-PBE0": 0.5, "r²SCAN": 0.49, "PBEsol": 0.34, "PBEsol on the mesh": 0.45}, "principal_values_in_HSE06_MHz": [21.2, 19.8, 19.7], "axis_of_b_in_HSE06": "0.85 0.52 -0.03", "quadrupole_coupling_eQVzz/h_MHz": {"HSE06": 1.91, "DD-PBE0": 1.91, "r²SCAN": 1.87, "PBEsol": 1.76, "PBEsol on the mesh": 1.77}, "η_in_HSE06": 0.5, "notes_on_the_results": {"caution": ["Between the one k-point and the mesh, PBEsol differs by over a third in this shell's largest hyperfine coupling, so every method is rough there."]}}, {"nucleus": "²⁷Al", "count": 2, "caution": "Some of these results are doubtful; see the notes after them.", "place_Å": "3.15 -0.83 -1.34", "from_the_nearest_atom_with_the_most_spin_Å": 3.16, "neighbours": "4 N at 1.86 to 1.90 Å", "spin_on_each_atom": {"HSE06": 0.011, "DD-PBE0": 0.011, "r²SCAN": 0.011, "PBEsol": 0.011, "PBEsol on the mesh": 0.01}, "spin_in_its_sphere_in_HSE06": {"s": 0.001, "p": 0.002, "d": 0.002}, "isotropic_a_MHz": {"HSE06": 13.5, "DD-PBE0": 13.7, "r²SCAN": 14.1, "PBEsol": 17.3, "PBEsol on the mesh": 8.99}, "axial_b_MHz": {"HSE06": 1.46, "DD-PBE0": 1.46, "r²SCAN": 1.45, "PBEsol": 1.25, "PBEsol on the mesh": 1.27}, "principal_values_in_HSE06_MHz": [16.4, 12.3, 11.8], "axis_of_b_in_HSE06": "0.24 0.55 0.80", "quadrupole_coupling_eQVzz/h_MHz": {"HSE06": 1.83, "DD-PBE0": 1.83, "r²SCAN": 1.79, "PBEsol": 1.72, "PBEsol on the mesh": 1.79}, "η_in_HSE06": 0.52, "notes_on_the_results": {"caution": ["Between the one k-point and the mesh, PBEsol differs by over a third in this shell's largest hyperfine coupling, so every method is rough there."]}}, {"nucleus": "²⁷Al", "count": 2, "place_Å": "1.53 -3.50 -1.34", "from_the_nearest_atom_with_the_most_spin_Å": 2.94, "neighbours": "4 N at 1.89 to 1.91 Å", "spin_on_each_atom": {"HSE06": 0.034, "DD-PBE0": 0.034, "r²SCAN": 0.03, "PBEsol": 0.027, "PBEsol on the mesh": 0.03}, "spin_in_its_sphere_in_HSE06": {"s": -0.001, "p": 0.001, "d": 0.003}, "isotropic_a_MHz": {"HSE06": -9.83, "DD-PBE0": -9.67, "r²SCAN": -10.9, "PBEsol": -5.11, "PBEsol on the mesh": -6.04}, "axial_b_MHz": {"HSE06": 1.86, "DD-PBE0": 1.86, "r²SCAN": 1.61, "PBEsol": 1.46, "PBEsol on the mesh": 1.73}, "principal_values_in_HSE06_MHz": [-11.7, -11.6, -6.1], "axis_of_b_in_HSE06": "0.76 -0.57 -0.31", "quadrupole_coupling_eQVzz/h_MHz": {"HSE06": -2.04, "DD-PBE0": -2.04, "r²SCAN": -2.01, "PBEsol": -1.92, "PBEsol on the mesh": -1.96}, "η_in_HSE06": 0.45}, {"nucleus": "²⁷Al", "count": 2, "place_Å": "1.54 -1.70 1.18", "from_the_nearest_atom_with_the_most_spin_Å": 2.94, "neighbours": "4 N at 1.89 to 1.91 Å", "spin_on_each_atom": {"HSE06": 0.001, "DD-PBE0": 0.001, "r²SCAN": 0.0, "PBEsol": 0.002, "PBEsol on the mesh": 0.003}, "spin_in_its_sphere_in_HSE06": {"s": -0.001, "p": -0.001}, "isotropic_a_MHz": {"HSE06": -8.32, "DD-PBE0": -8.32, "r²SCAN": -8.64, "PBEsol": -6.45, "PBEsol on the mesh": -7.16}, "axial_b_MHz": {"HSE06": 0.32, "DD-PBE0": 0.32, "r²SCAN": 0.26, "PBEsol": 0.28, "PBEsol on the mesh": 0.31}, "principal_values_in_HSE06_MHz": [-8.82, -8.46, -7.69], "axis_of_b_in_HSE06": "0.44 0.20 0.88", "quadrupole_coupling_eQVzz/h_MHz": {"HSE06": -2.6, "DD-PBE0": -2.6, "r²SCAN": -2.51, "PBEsol": -2.39, "PBEsol on the mesh": -2.42}, "η_in_HSE06": 0.62}], "agreement_between_methods": {"about": "Each is against HSE06. The overlap is 1 − Σ|s − s′|/Σ(|s| + |s′|) over all atoms, and is 1 where their spins are the same. The counts and the mean are over the shells above that have a principal value of 5 MHz or more in HSE06, and the mean is of the changes' sizes, in the principal value whose axis lies nearest to that of HSE06's largest. DD-PBE0 has nearly HSE06's share of exact exchange in this host, so their agreement is little test.", "DD-PBE0": {"overlap_of_the_atoms'_spins": 1.0, "shells_with_the_same_sign_of_a": "7 of 7", "same_strongest_shell": true, "mean_change_in_the_largest_principal_value_percent": 0}, "r²SCAN": {"overlap_of_the_atoms'_spins": 0.97, "shells_with_the_same_sign_of_a": "7 of 7", "same_strongest_shell": true, "mean_change_in_the_largest_principal_value_percent": 3}, "PBEsol": {"overlap_of_the_atoms'_spins": 0.88, "shells_with_the_same_sign_of_a": "7 of 7", "same_strongest_shell": true, "mean_change_in_the_largest_principal_value_percent": 18}}, "host_crystal": {"space_group": "P6_3mc", "primitive_cell_Å": ["3.1071 0.0000 0.0000", "-1.5536 2.6908 0.0000", "0.0000 0.0000 4.9789"], "supercell_matrix": [[-4, 0, 0], [1, -2, 2], [2, 5, 0]], "nearest_image_Å": 12.4}, "run_times": ["a rough start in PBEsol or PBEsol+U, an HSE06 relaxation, and the couplings in HSE06 and then in the three other methods, and in PBEsol on a mesh, in VASP (160 atoms): 5,267 s on 16 vCPUs (AMD EPYC)."]}